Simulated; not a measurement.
{"formula": "C4H6FN3Zn", "space_group": "I-42d", "property": "large polarons", "method": {"name": "r²SCAN+rVV10, by Fröhlich's model and Feynman's solution of it, from the band masses, the Born charges and the vibrations at Γ, with the response to a field in r²SCAN", "program": "dft", "known_error": "In our tests on six simple semiconductors and halides, the electrons' coupling lay within 20% of the value that follows from measurements in five (listed by Devreese, arXiv:cond-mat/0004497) and was half of it in CuCl (whose measured phonon we took from memory), and holes, edges of d or f bands and compounds of Pb, Bi or Po weren't tested."}, "notes": ["Masses are in electron masses, at the polar phonons' energy from each band edge, and α is the Fröhlich coupling. The model leaves out short-range forces, which can trap a carrier whatever its α.", "Here k is in the reciprocal vectors of the cell that is given.", "The remaining notes are on the crystal's structure and ground state.", "The gap in r²SCAN+rVV10 is typically 20 to 30% too narrow, by our tests."], "caution": "Some of these results are doubtful; see the notes after them.", "values": {"electron_frohlich_coupling": null, "electron_polaron_binding_meV": null, "electron_polaron_mass_m_e": null, "hole_frohlich_coupling": null, "hole_polaron_binding_meV": null, "hole_polaron_mass_m_e": null, "mean_longitudinal_polar_phonon_meV": null}, "structure": {"cell": {"a": 13.33, "c": 6.452}, "sites": [["Zn", "8d", 0.1924, 0.25, 0.125], ["C", "16e", 0.0103, 0.1543, 0.7933], ["C", "16e", 0.0215, 0.7113, 0.2704], ["N", "8d", 0.0411, 0.25, 0.125], ["N", "16e", 0.1165, 0.7259, 0.2186], ["H", "16e", 0.0265, 0.0764, 0.8344], ["H", "16e", 0.0493, 0.6559, 0.5722], ["H", "16e", 0.0789, 0.1849, 0.7275], ["F", "8d", 0.6849, 0.25, 0.125]], "relaxed_in": "r²SCAN+rVV10", "starting_structure": "a measured one from the Crystallography Open Database"}, "ground_state": {"method": "r²SCAN+rVV10", "program": "dft", "energy_above_hull_meV_per_atom": 111, "magnetic_order": "none"}, "notes_on_the_results": {"notes": ["A polar vibration is so soft that the coupling depends on small errors in the forces. The lowest polar one lies at 40 cm⁻¹, and its kinetic energy is 75% F and 16% N. Adding (2.5 meV)² to the square of each vibration's energy changes the coupling by more than our limit of 8%.", "ε∞ is 2.59 and ε₀ is 4.18, and 1/ε∞ − 1/ε₀, as a mean over directions, is 0.147. The longitudinal polar modes that screen most lie between 5 and 55 meV. One mean stands for them only roughly. Of all this, only ε∞ counts as a value.", "Electrons, at Γ: the conductivity mass is 2.4, and α uses ⟨√m⟩² = 2.6. Summed over the polar modes, α is 6.29, and with a mean phonon of 24 meV the length √(ħ/2mω) is 7.9 Å. The polaron is bound by 167 meV, and its mass is 33. With the band's anisotropy, the coupling is taken to add to the polaron's mass as α = 6.93 would in a round band. The polaron's binding and mass are unsure, since so strongly coupled a carrier may well trap itself and hop, which a large polaron's model doesn't describe. None of these numbers for the electrons counts as a value, since they rest on that soft vibration.", "Holes, at a point near k = (0.83, 0, 0.07): the conductivity mass is 6.7, and α uses ⟨√m⟩² = 11. Summed over the polar modes, α is 13.82, and with a mean phonon of 23 meV the length √(ħ/2mω) is 3.8 Å. The polaron is bound by 533 meV, and its mass is 7700. With the band's anisotropy, the coupling is taken to add to the polaron's mass as α = 16.26 would in a round band. By direction and band, the masses run from about 4.0 to 37 or more, so one mass stands for them only roughly. The polaron's binding and mass are unsure, since so strongly coupled a carrier may well trap itself and hop, which a large polaron's model doesn't describe. None of these numbers for the holes counts as a value, since they rest on that soft vibration.", "The lowest vibration at Γ, at 11 cm⁻¹, is too near zero to tell whether the crystal would distort."]}, "run_times": {"this_property": ["r²SCAN+rVV10 finite-difference Γ-point phonons with their ground state (60 atoms, 24 k-points): 8.5 min on 16 vCPUs (Intel Xeon).", "r²SCAN DFPT permittivity and Born charges with their ground state (60 atoms, 24 k-points, further k-points of its own for the field's response): 24 s on 16 vCPUs (AMD EPYC).", "r²SCAN+rVV10 single point with band energies, 5 runs (60 atoms, 24 k-points): from 14 s (bands at 1 k-point) to 2.5 min (bands at 197 k-points) on 16 vCPUs (Intel Xeon), summing to 4.3 min.", "Together these used 3.5 vCPU-hours."]}}